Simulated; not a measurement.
{"property": "core-level binding energies and their shifts (XPS)", "surface": "bare β-Si₃N₄(0001)", "species": "Zr(NMe2)4 (tetrakis(dimethylamido)zirconium), adsorbed whole. Its Zr is bonded to 3 N of the surface; 3 of its N are each bonded to 1 Si of the surface.", "structure_from": "r²SCAN+rVV10 in our DFT code relaxed it, after a search with a learned potential. It's the lowest structure found in which the adsorbate stays whole, and its reactions, which may lead lower, weren't searched for. In that functional it lies at -8.83 eV from the clean slab and the free adsorbate.", "series": ["Core levels after adsorption of compounds of Zr on bare β-Si₃N₄(0001), changing the ligands", "Core levels after adsorption of the compounds M(NMe2)4 on bare β-Si₃N₄(0001), changing the central atom M", "Core levels after adsorption of Zr(NMe2)4 on β-Si₃N₄(0001), changing how the surface is ended"], "slab": "The slab was cut from the bulk crystal, with five atomic planes. Its lowest layers are held at the bulk's places, and their cut bonds are capped with H. Its top was annealed with the learned potential PET-MAD-S 1.6, and r²SCAN+rVV10 then chose among several forms. Here its cell has 45 Si, 64 N, 42 H, Zr and 8 C in all, on 1.50 nm², which makes 0.67 of the added species per nm². This is the cleaved face, whose threefold Si and twofold N atoms have states in the gap. The crystal's own narrow channels run straight through the slab, to its held back. The clean face is metastable, as a rearranged form of a slab of 123 atoms lies about 1.5 eV lower in r²SCAN+rVV10.", "definition": "A binding energy is the energy that takes one electron out of that atom's core shell, with the other electrons relaxed and the nuclei held, as in the main line of an X-ray photoelectron spectrum (XPS). It counts from the clean face's vacuum level, with the substrate's own lines held where they are on the clean face, as spectra are aligned in practice. A measured spectrum counts from the sample's Fermi level, and so lies several eV lower, so it's the distances between the lines here, the substrate's included, that compare with one. A shift is this line less the other, so that a positive one is a higher binding energy. Its initial-state part is the change in the depth of the shell's Kohn–Sham level without a hole, and its final-state part is the rest, which is negative where the hole is better screened. Satellites, multiplets and vibrations are left out.", "method": "Plane-wave PAW DFT in VASP 6.6.1, in r²SCAN, HSE06 and PBEsol, all on that one structure, with a cutoff of 450 eV, real-space projectors, Gaussian smearing of 0.05 eV, the Γ point, and the Coulomb kernel cut off across the vacuum. The PAW files are Si_GW, N_GW, H, Zr_sv and C. Each energy is the difference of two self-consistent total energies, with and without the hole (ΔSCF). The hole is spherical and has no spin, and the rest of the core is frozen. The runs have no spin. The electron leaves the slab. Our own classical correction turns the thin slab, with a hole in every cell, into a thick solid with one hole. It treats the hole as a charge in a layered dielectric (after Komsa and Pasquarello, Phys. Rev. Lett. 110, 095505, 2013), whose permittivity is the slab's own answer to a field in r²SCAN. With a hole the bands' fillings are held, with few or no empty bands, so VASP's warnings of too few bands and of their order are expected. The energy is minimised until a step gains under 3 meV, or for at most 16 steps (twice, if those still gain over 30), in PBEsol from the ground state's orbitals, and then in each other functional from the last one's. That aims at the state which grows out of the ground state, though where the hole pulls an empty level down, electrons can drift into it. Charges are Bader's, from critic2, and count the hole's own. They're only a rough guide to a shift, since a hole makes its atom's basin swell, and the border between two atoms of one element moves easily. So a species' gain of Bader electrons overstates what the hole draws from the slab, most of all where its atom is bonded to the surface. A bond here is a distance within about 0.4 Å of the sum of two covalent radii.", "scale": "The calculation gives only differences, so each functional is made to match one measured line of each element, which no shift depends on: Zr 3d5/2 at 178.8 eV from the Fermi level in zirconium (as given by the X-Ray Data Booklet), with HSE06 made to match r²SCAN on ZrCl4 gas instead; N 1s at 405.52 eV in NH3 gas (as given by Jana and Herbert, 2023); C 1s at 290.84 eV in CH4 gas (as given by Wang and Chong, 2025); Si 2p3/2 at 107.1 eV in SiH4 gas (our estimate from the 107.3 eV that Ozaki et al., 2016 give for Si 2p, which we take for the doublet's centre). ", "known_errors": "Our lab check was on OH, water and small molecules on oxides, half of them on TiO₂. r²SCAN missed 14 measured shifts between two lines of one element in one sample by 0.30 eV on average, or 11% of their mean size (HSE06 by 0.31 eV and PBEsol by 0.29 eV), and by 1.1 at most, and had the right sign in 14 of the 14 of 0.2 eV or more. It missed 4 distances between lines of unlike elements by 0.34 eV on average, or 0.16% (HSE06 by 0.26 eV and PBEsol by 0.53 eV), and by 0.5 at most. That met our own marks. It had no case like this one, with such a species on this sort of substrate, so these values' errors may be larger. A transition metal's own line in a compound is less sure: r²SCAN missed 6 measured shifts of Ti, Cr, Fe and Co between gases by 0.45 eV on average, or 18% (HSE06 by 0.30 eV). The scale of Zr is set in a metallic crystal, and carries over to other materials less well. On such scales r²SCAN's binding energies of gases were off from measurements by -0.1 to +0.1 eV for Sn, -1.2 to -0.3 eV for Ti, -1.1 to -0.3 eV for Cr, +0.3 to +0.4 eV for Fe and +0.2 to +0.9 eV for Co (at most 0.3%), and no other element was tested. A distance between such a line and another element's has that error too, and shifts between like compounds should be surer. On the molecules by which we chose the PAW files, r²SCAN's shifts differed on average from those of all-electron PySCF, whose whole core relaxes, by 0.05 eV for Zr (2%; 4 molecules; 0.05 eV in the final-state part alone), 0.04 eV for N (1%; 8 molecules; 0.02 eV in the final-state part alone), 0.05 eV for C (1%; 10 molecules; 0.03 eV in the final-state part alone) and 0.18 eV for Si (7%; 6 molecules; 0.11 eV in the final-state part alone). In tests on a few insulators and semiconductors, a line moved by 0.03 eV on average and 0.16 at most with the holes twice as far apart, at the same coverage (21 holes, in PBEsol); by 0.03 eV on average and 0.10 at most with a thicker slab (9 holes, in PBEsol); by 0.01 eV on average and 0.08 at most with a finer k-mesh (15 holes, in PBEsol); by 0.03 eV on average and 0.13 at most with a cutoff of 600 eV and exact projectors (9 holes, in r²SCAN). Between our thin slabs of one compound, the distance of the substrate's own lines from each other varies by up to about 0.4 eV (0.7 in SrTiO₃). No shift of a surface species from a free molecule was checked against measurements, and such a one also has the error of the face's vacuum level. The lines are for this coverage, and include the field of the species in the other cells. In three PBEsol tests outside metals, a quarter of the coverage moved a line by 0.14 to 0.37 eV, or 14 to 27% of the species' change to the vacuum level. A line also depends on its structure: bonds 0.02 Å shorter moved one molecule's Hf 4f by 0.22 eV.", "doubts_on_the_structure": ["It counts as whole, but has 1 Zr–N bond stretched by over 18%, and so has gone part of the way to a reaction."], "substrate": {"about": "Its own lines are of a hole on one atom near the clean slab's middle, which is only 3 Å under its outermost atoms, moved by their initial-state shifts to the mean of that element's atoms there.", "binding_energy_eV": {"Si 2p3/2": {"r²SCAN": 106.81, "HSE06": 106.81, "PBEsol": 106.73}, "N 1s": {"r²SCAN": 402.64, "HSE06": 402.66, "PBEsol": 402.81}}, "standard_deviation_of_those_atoms'_levels_in_r²SCAN_eV": {"Si": 0.15, "N": 0.25}, "electronic_permittivity_in_the_slab's_middle_in_r²SCAN": 4.2, "change_of_the_vacuum_level_from_the_clean_face's_in_r²SCAN_eV": -1.38}, "lines": [{"line": "Zr 3d5/2", "atom": "Zr1", "which_is": "Zr in Zr(NMe2)4, bonded to 4 N, and to 3 N of the surface", "atoms_like_it_with_itself": 1, "bond_lengths_ang": {"N": [2.13, 2.41, 2.41, 2.5], "surface N": [2.36, 2.36, 2.42]}, "height_over_the_clean_face's_outermost_heavy_atom_ang": 1.1, "binding_energy_eV": {"r²SCAN": 187.09, "HSE06": 187.13, "PBEsol": 186.72}, "shifts": [{"from": "free Zr(NMe2)4's Zr bonded to 4 N", "eV": {"r²SCAN": 1.87, "HSE06": 1.91, "PBEsol": 1.79}, "initial-state_part_in_r²SCAN_eV": 3.21, "final-state_part_in_r²SCAN_eV": -1.34}], "in_r²SCAN": {"bader_charge_without_and_with_the_hole_e": [2.44, 2.29], "species'_gain_of_bader_electrons_with_the_hole": 0.55, "correction_for_the_hole's_images_already_included_eV": 2.14}}, {"line": "N 1s", "atom": "N2", "which_is": "N in Zr(NMe2)4, bonded to 2 C and Zr, and to Si of the surface", "atoms_like_it_with_itself": 3, "bond_lengths_ang": {"C": [1.49, 1.49], "Zr": [2.5], "surface Si": [1.8]}, "height_over_the_clean_face's_outermost_heavy_atom_ang": 1.4, "binding_energy_eV": {"r²SCAN": 404.64, "HSE06": 404.7, "PBEsol": 404.78}, "shifts": [{"from": "the substrate's own line", "eV": {"r²SCAN": 2.0, "HSE06": 2.05, "PBEsol": 1.97}, "initial-state_part_in_r²SCAN_eV": 1.81, "final-state_part_in_r²SCAN_eV": 0.19}, {"from": "free Zr(NMe2)4's N bonded to 2 C and Zr", "eV": {"r²SCAN": 1.79, "HSE06": 1.83, "PBEsol": 1.77}, "initial-state_part_in_r²SCAN_eV": 2.74, "final-state_part_in_r²SCAN_eV": -0.95}], "in_r²SCAN": {"bader_charge_without_and_with_the_hole_e": [-1.51, -1.32], "species'_gain_of_bader_electrons_with_the_hole": 0.22, "correction_for_the_hole's_images_already_included_eV": 2.14}}, {"line": "C 1s", "atom": "C3", "which_is": "C in Zr(NMe2)4, bonded to 3 H and N", "atoms_like_it_with_itself": 8, "bond_lengths_ang": {"H": [1.08, 1.1, 1.1], "N": [1.45]}, "height_over_the_clean_face's_outermost_heavy_atom_ang": 4.2, "binding_energy_eV": {"r²SCAN": 291.27, "HSE06": 291.28, "PBEsol": 291.27}, "shifts": [{"from": "free Zr(NMe2)4's C bonded to 3 H and N (the mean of 8 such atoms, at 290.89 eV in r²SCAN, which lie from 290.81 to 290.98)", "eV": {"r²SCAN": 0.38, "HSE06": 0.36, "PBEsol": 0.41}, "initial-state_part_in_r²SCAN_eV": 1.38, "final-state_part_in_r²SCAN_eV": -1.0}], "in_r²SCAN": {"bader_charge_without_and_with_the_hole_e": [0.44, -0.74], "species'_gain_of_bader_electrons_with_the_hole": 0.23, "range_of_the_like_atoms'_initial-state_shifts_from_this_one_eV": [-0.39, 0.24], "correction_for_the_hole's_images_already_included_eV": 2.45}}, {"line": "N 1s", "atom": "N4", "which_is": "N in Zr(NMe2)4, bonded to 2 C and Zr", "atoms_like_it_with_itself": 1, "bond_lengths_ang": {"C": [1.45, 1.45], "Zr": [2.13]}, "height_over_the_clean_face's_outermost_heavy_atom_ang": 3.2, "binding_energy_eV": {"r²SCAN": 403.41, "HSE06": 403.4, "PBEsol": 403.6}, "shifts": [{"from": "the substrate's own line", "eV": {"r²SCAN": 0.77, "HSE06": 0.75, "PBEsol": 0.79}, "initial-state_part_in_r²SCAN_eV": 0.73, "final-state_part_in_r²SCAN_eV": 0.04}, {"from": "free Zr(NMe2)4's N bonded to 2 C and Zr", "eV": {"r²SCAN": 0.56, "HSE06": 0.53, "PBEsol": 0.58}, "initial-state_part_in_r²SCAN_eV": 1.66, "final-state_part_in_r²SCAN_eV": -1.1}], "in_r²SCAN": {"bader_charge_without_and_with_the_hole_e": [-1.25, -1.19], "species'_gain_of_bader_electrons_with_the_hole": 0.28, "correction_for_the_hole's_images_already_included_eV": 2.32}}, {"line": "Si 2p3/2", "atom": "Si5", "which_is": "surface Si bonded to 3 N, and to N of the species", "atoms_like_it_with_itself": 3, "bond_lengths_ang": {"N": [1.69, 1.73, 1.79], "species N": [1.79]}, "height_over_the_clean_face's_outermost_heavy_atom_ang": -0.2, "binding_energy_eV": {"r²SCAN": 107.06, "HSE06": 107.09, "PBEsol": 106.96}, "shifts": [{"from": "the substrate's own line", "eV": {"r²SCAN": 0.25, "HSE06": 0.28, "PBEsol": 0.23}, "initial-state_part_in_r²SCAN_eV": 0.31, "final-state_part_in_r²SCAN_eV": -0.06}], "in_r²SCAN": {"bader_charge_without_and_with_the_hole_e": [3.05, 2.94], "range_of_the_like_atoms'_initial-state_shifts_from_this_one_eV": [-0.06, 0.02], "correction_for_the_hole's_images_already_included_eV": 2.01}}, {"line": "N 1s", "atom": "N6", "which_is": "surface N bonded to 2 Si, and to Zr of the species", "atoms_like_it_with_itself": 3, "bond_lengths_ang": {"Si": [1.69, 1.74], "species Zr": [2.36]}, "height_over_the_clean_face's_outermost_heavy_atom_ang": -0.2, "binding_energy_eV": {"r²SCAN": 401.94, "HSE06": 401.98, "PBEsol": 402.15}, "shifts": [{"from": "the substrate's own line", "eV": {"r²SCAN": -0.7, "HSE06": -0.68, "PBEsol": -0.66}, "initial-state_part_in_r²SCAN_eV": -0.36, "final-state_part_in_r²SCAN_eV": -0.34}], "in_r²SCAN": {"bader_charge_without_and_with_the_hole_e": [-2.15, -1.64], "range_of_the_like_atoms'_initial-state_shifts_from_this_one_eV": [-0.22, 0.0], "correction_for_the_hole's_images_already_included_eV": 2.01}}], "agreement_of_the_functionals": {"shifts_whose_sign_they_agree_on": 8, "shifts_whose_sign_they_disagree_on": 0, "their_mean_span": "0.06 eV, or 6% of the shifts' mean size"}, "clean_face's_top_atoms'_binding_energies_in_r²SCAN_eV": ["N bonded to 3 Si, 0.0 Å deep: 404.16", "Si bonded to 3 N, 0.5 Å deep: 107.24", "N bonded to 2 Si, 0.2 Å deep: 401.74", "Si bonded to 4 N, 1.6 Å deep: 106.64", "N bonded to 3 Si, 1.7 Å deep: 402.12", "N bonded to 3 Si, 1.7 Å deep: 402.98"], "structure": {"about": "In Å, with z along the outward normal. The atoms with lines are numbered, and the rest of the species and the slab's nearest atoms follow.", "cell_ang": [[13.158, 0.0, 0.0], [-6.579, 11.395, 0.0], [0.0, 0.0, 23.0]], "atoms": ["Zr1 0.00 0.00 0.00", "N2 0.25 -2.47 0.29", "C3 -0.71 0.92 3.14", "N4 -0.01 0.16 2.12", "Si5 1.49 2.18 -1.33", "N6 1.73 -0.90 -1.32", "C -1.03 -3.12 0.65", "C 1.21 -3.01 1.28", "H -0.87 -4.18 0.81", "H -1.38 -2.66 1.58", "H -1.78 -3.00 -0.11", "H 0.83 -2.81 2.28", "H 2.21 -2.57 1.17", "H 1.30 -4.09 1.16", "C -2.35 2.27 0.63", "N -2.24 0.83 0.28", "C -3.01 -0.02 1.24", "H -3.28 2.45 1.16", "H -1.51 2.58 1.25", "H -2.35 2.89 -0.26", "H -2.55 -0.02 2.22", "H -3.02 -1.05 0.90", "H -4.03 0.34 1.33", "C 1.12 -0.42 2.84", "H 1.81 -0.94 2.18", "H 0.78 -1.13 3.60", "H 1.70 0.35 3.37", "H -1.55 1.50 2.76", "H -1.09 0.26 3.94", "H -0.03 1.64 3.63", "C 3.21 0.87 0.61", "N 1.90 1.46 0.26", "C 1.62 2.49 1.30", "H 3.12 0.31 1.53", "H 3.57 0.21 -0.17", "H 3.95 1.65 0.75", "H 1.62 2.01 2.28", "H 2.38 3.27 1.28", "H 0.64 2.95 1.14", "Si 1.07 -2.45 -1.32", "N -0.17 1.95 -1.32", "N 2.06 1.44 -2.78", "Si 2.55 -0.22 -2.69", "Si -2.69 0.18 -1.34", "N 2.16 3.84 -1.17", "N -1.65 -1.13 -1.36", "N 4.63 2.46 -1.35", "N -4.51 2.79 -1.33", "N -0.24 -5.27 -1.33", "N 2.20 -3.84 -1.18", "N -2.18 3.74 -2.66", "N -4.46 -0.05 -1.18", "N 4.29 -0.05 -2.66", "N -2.23 -3.75 -2.67", "N 0.19 -2.59 -2.80", "Si -1.50 -2.17 -2.72", "Si -1.16 2.32 -2.70", "Si 3.82 3.82 -1.60", "Si 1.48 2.18 -4.23", "N 2.10 -1.01 -4.22", "Si -3.92 3.55 -2.71", "Si 1.34 -5.28 -1.60", "N -2.36 1.07 -2.79"]}, "run_times": ["the ground state of a slab in VASP, in PBEsol and then r²SCAN and then HSE06, with its answer to a field (160 atoms): 1,864 s on 16 vCPUs (AMD EPYC).", "a core hole of a slab in VASP, in PBEsol and then r²SCAN and then HSE06, 6 runs (160 atoms): 734 to 1,286 s each on 16 vCPUs (AMD EPYC, Intel Xeon)."]}